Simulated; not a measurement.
{"formula": "Li2Mg[B6O7(OH)6]2·2H2O", "space_group": "P-1", "property": "band gap under pressure", "method": {"name": "r²SCAN+rVV10, from cells of slightly less and more volume with the shape and atoms relaxed, at 0 K", "program": "dft", "known_error": "In our tests of r²SCAN on nine mostly stiff crystals without moments, the gap's dE/d ln V was on average 1.0 eV from the measured one and its dE/dP 7 meV per GPa, though a soft crystal's error per GPa can be many times that."}, "notes": ["Its molecules, chains or layers are only weakly bound to one another, so the modulus, and any slope per GPa, is rough.", "The remaining notes are on the crystal's structure and ground state.", "The gap in r²SCAN+rVV10 is typically 20 to 30% too narrow, by our tests."], "values": {"gap_slope_with_pressure_meV_per_GPa": 148, "gap_slope_with_log_volume_eV": -4.01, "least_direct_gap_slope_with_log_volume_eV": -4.64, "hydrostatic_bulk_modulus_GPa": 27.0}, "structure": {"cell": {"a": 6.881, "b": 9.044, "c": 9.25, "alpha": 70.53, "beta": 87.92, "gamma": 68.82}, "sites": [["Li", "2i", 0.2627, 0.7404, 0.7867], ["Mg", "1a", 0, 0, 0], ["H", "2i", 0.0667, 0.0259, 0.2689], ["H", "2i", 0.1015, 0.2674, 0.1705], ["H", "2i", 0.3025, 0.0474, 0.4324], ["H", "2i", 0.3397, 0.7643, 0.1585], ["H", "2i", 0.3456, 0.0281, 0.0567], ["H", "2i", 0.3588, 0.3806, 0.1638], ["H", "2i", 0.4138, 0.3445, 0.0132], ["H", "2i", 0.4964, 0.56, 0.6138], ["B", "2i", 0.0444, 0.502, 0.8255], ["B", "2i", 0.1094, 0.1133, 0.6531], ["B", "2i", 0.1379, 0.6524, 0.255], ["B", "2i", 0.2223, 0.6894, 0.4946], ["B", "2i", 0.2534, 0.2143, 0.8424], ["B", "2i", 0.4874, 0.0558, 0.6899], ["O", "2i", 0.0338, 0.8144, 0.4821], ["O", "2i", 0.0374, 0.6454, 0.8516], ["O", "2i", 0.0642, 0.9736, 0.7706], ["O", "2i", 0.0852, 0.2468, 0.7245], ["O", "2i", 0.1335, 0.5065, 0.2248], ["O", "2i", 0.2095, 0.7616, 0.125], ["O", "2i", 0.2184, 0.1009, 0.9879], ["O", "2i", 0.2355, 0.3747, 0.8526], ["O", "2i", 0.272, 0.6022, 0.3935], ["O", "2i", 0.3099, 0.0193, 0.3377], ["O", "2i", 0.3232, 0.0536, 0.6144], ["O", "2i", 0.3646, 0.6512, 0.6142], ["O", "2i", 0.4595, 0.1333, 0.7981], ["O", "2i", 0.4705, 0.3112, 0.119]], "relaxed_in": "r²SCAN+rVV10", "starting_structure": "a calculated one from the Materials Project"}, "ground_state": {"method": "r²SCAN+rVV10", "program": "dft", "energy_above_hull_meV_per_atom": 0, "band_gap_eV": 6.6, "magnetic_order": "none"}, "notes_on_the_results": {"notes": ["With 2% less and more volume (steps of 0.02 in ln V), and the shape and atoms relaxed, the pressure changes by +0.56 and −0.52 GPa, which is a bulk modulus of 27.0 GPa. Each 1% of volume changes a by 0.13%, b by 0.31% and c by 0.39%, and the angles too.", "The r²SCAN+rVV10 gap changes by +80 meV when squeezed and by −80 meV when stretched, so dE/d ln V is −4.01 eV and dE/dP is 148.5 meV per GPa.", "The least direct gap changes by +94 meV when squeezed and by −92 meV when stretched, so its dE/d ln V is −4.64 eV and its dE/dP is 171.9 meV per GPa."]}, "run_times": {"this_property": ["r²SCAN+rVV10 relaxation in a fixed cell, 11 runs (59 atoms, 80 k-points): from 31 s (1 step) to 81 s (8 steps) on 16 vCPUs (AMD EPYC), summing to 11 min.", "r²SCAN+rVV10 single point with band energies, 3 runs (59 atoms, 24 k-points): from 14 s to 21 s (both of those: bands at 50 k-points) on 16 vCPUs (AMD EPYC), summing to 54 s.", "Together these used 3.1 vCPU-hours."]}}